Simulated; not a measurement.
{"formula": "HgCr2Se4", "space_group": "Fd-3m", "property": "relaxed structure and ground state", "method": {"name": "RPBE", "program": "dft", "in_general": "The crystal is relaxed with density functional theory in a plane-wave PAW code, using RPBE, a GGA functional, with spin. DFT starts from a learned potential's guess (PET-MAD or PET-OMat) where that lies near the starting structure, and from the starting structure too where the guess goes far. A few collinear magnetic orders are tried wherever a moment survives, and the relaxation keeps the starting symmetry unless such an order lowers it. All this is at 0 K, for perfectly ordered crystals, without zero-point energy, spin–orbit coupling, a Hubbard U or long-range dispersion forces.", "caveats": ["The ground state's runs didn't search the filling of the open d or f shell, so a state of lower energy, perhaps with a gap, may have been missed."]}, "values": {"volume_Å3_per_atom": 23.93, "density_g_per_cm3": 6.15, "formation_energy_eV_per_atom": -0.395, "band_gap_eV": 0.0, "magnetic_order": "ferromagnetic", "net_spin_moment_μB_per_formula_unit": 6.0, "largest_atomic_spin_moment_μB": 2.92}, "structure": {"origin_choice": 2, "cell": {"a": 11.025}, "sites": [["Hg", "8a", 0.125, 0.125, 0.125], ["Cr", "16d", 0.5, 0.5, 0.5], ["Se", "32e", 0.2668, 0.2668, 0.2668]], "relaxed_in": "RPBE", "starting_structure": "a calculated one from the Materials Project", "before_relaxation": {"space_group": "Fd-3m", "origin_choice": 2, "cell": {"a": 10.838}, "sites": [["Hg", "8a", 0.125, 0.125, 0.125], ["Cr", "16d", 0.5, 0.5, 0.5], ["Se", "32e", 0.2655, 0.2655, 0.2655]]}}, "notes_on_the_results": {"notes": ["Relaxed HgCr₂Se₄: space group Fd-3m, 14 atoms in the primitive cell, 23.93 Å³ per atom, 6.15 g/cm³", "Neighbours: Hg has 4 Se at 2.71 Å [HgSe₄ tetrahedron]. Cr has 6 Se at 2.58 Å [CrSe₆ octahedron, angles 82 to 98°]. Se has 3 Cr at 2.58 Å and 1 Hg at 2.71 Å. The shortest Cr–Cr distance is 3.90 Å.", "Formation energy: −0.395 eV per atom, from fcc Hg (space group Fm-3m, not its usual form), antiferromagnetic bcc Cr (space group Im-3m) and trigonal Se (space group P3_121).", "Magnetism: ferromagnetic, with a net moment of 6.00 μB per formula unit (μ₀M = 0.417 T). The moments within atomic spheres, whose radii are about 0.4 of each atom's shortest bond and so grow with it, are Cr 2.92, Se −0.11 μB.", "This is the lowest state found from six collinear starts. On the structure relaxed from parallel spins, rougher runs with fewer k-points give the states these energies in meV per Cr, by the share of Cr–Cr pairs that are opposed: parallel, 0; 1/4 at 3.90 Å and half at 6.75 Å, +18.6; 1/3 at 3.90 Å and 2/3 at 6.75 Å, +23; 2/3 at 3.90 Å and 1/3 at 6.75 Å, +56. With each relaxed and with the full k-points, the best other state lies 18.2 meV per Cr higher. The gap depends on that small lead: on the k-points of the final runs in RPBE, the opposed order at +18.2 meV per Cr has a gap of about 0.4 eV, where this one has none. The list leaves out further states, from +65 up.", "Band gap (RPBE): none, as the valence and conduction bands overlap, by at least 0.10 eV. The density of states at the Fermi level, averaged over about 0.1 eV, is under 0.02 per eV per atom. It is a half-metal: the majority spin has a gap of 0.33 eV, with the Fermi level 0.13 eV above the gap's lower edge."]}, "run_times": {"this_calculation": ["RPBE single point, 7 runs (14 atoms): from 4 s (5×5×5 k-mesh, light settings) to 4.0 min (8×8×8 k-mesh, spin-polarised) on 4 vCPUs, summing to 4.9 min.", "RPBE single point, 4 runs (28 atoms, spin-polarised): from 23 s (64 k-points, light settings) to 76 s (256 k-points) on 16 vCPUs (Intel Xeon), summing to 2.5 min.", "RPBE relaxation, 2 runs (spin-polarised): 9 s (14 atoms, 5×5×5 k-mesh, 5 steps) and 65 s (28 atoms, 256 k-points, 4 steps) on 16 vCPUs (AMD EPYC).", "RPBE single point with band energies, 3 runs (14 atoms, 8×8×8 k-mesh, spin-polarised): from 33 s (bands at 12 k-points) to 46 s (bands at 96 k-points) on 16 vCPUs, summing to 1.9 min.", "RPBE single point with band energies (14 atoms, 8×8×8 k-mesh, bands at 2 k-points, spin-polarised): 3.1 min on 4 vCPUs (Intel Xeon).", "Together these used 2.0 vCPU-hours."]}}